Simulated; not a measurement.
{"formula": "InPSeS3", "space_group": "P1", "property": "phonon spectrum", "method": {"name": "harmonic phonons by finite displacements in r²SCAN+rVV10", "program": "The DFT code for the forces and phonopy 4.13 for the dynamical matrices, with our own scripts for the force constants, their interpolation and the sums", "known_error": "In our tests of r²SCAN on insulators without moments, the highest optical frequency at Γ, without any longitudinal shift, was typically 1.3% from the measured one (91 crystals) and the entropy at 298 K 1.2% (62), with nine in ten within about 6 and 4%, but one soft polar mode was 30% too low. Those tests had phonopy's usual interpolation, and not this one, which hasn't been tested against measurement. It's least sure for the softest sound waves, which it can make too stiff or too soft, and so for the displacements, above all in layers, chains or molecules."}, "notes": ["The force constants are from frozen waves at 8 distinct wavevectors, on a superlattice that is at least 11 Å across. One further wave was calculated apart, and the interpolation doesn't use it.", "The LO–TO splitting is from Born charges and ε∞ found by perturbation theory with r²SCAN.", "The optical frequencies at Γ are without the shift of the longitudinal modes.", "The sums over the modes are given whether or not the crystal survives to each temperature, and leave out anharmonicity and thermal expansion.", "An instability between the calculated wavevectors could be missed, as could a weak one to a uniform strain.", "The Debye temperature is that of a Debye spectrum with the same mean frequency, and can lie far from the usual one, which rests on the sound waves.", "Wavevectors q are in the reciprocal axes of the conventional cell.", "The remaining notes are on the crystal's structure and ground state.", "The gap in r²SCAN+rVV10 is typically 20 to 30% too narrow, by our tests."], "values": {"has_imaginary_modes": false, "highest_frequency_cm-1": 570, "optical_frequencies_at_gamma_cm-1": [67, 87, 105, 139, 153, 172, 212, 228, 284, 308, 320, 361, 475, 528, 545], "highest_longitudinal_frequency_at_gamma_cm-1": 569, "frequencies_at_zone_boundary_cm-1": {"q = (0, 1/2, 1/2)": [35, 51, 62, 79, 92, 107, 145, 153, 158, 219, 225, 287, 309, 325, 362, 476, 550, 562], "q = (1/2, 0, 1/2)": [38, 46, 65, 77, 92, 110, 143, 145, 174, 212, 225, 296, 301, 322, 361, 486, 539, 566], "q = (0, 1/2, 0)": [38, 57, 62, 74, 88, 109, 141, 154, 156, 218, 233, 281, 304, 325, 365, 497, 533, 558], "q = (1/2, 0, 0)": [42, 53, 69, 76, 92, 111, 132, 145, 173, 211, 223, 293, 309, 319, 369, 485, 536, 566], "q = (1/2, 1/2, 0)": [54, 58, 66, 71, 85, 109, 136, 146, 160, 223, 236, 293, 305, 317, 366, 491, 539, 566], "q = (1/2, 1/2, 1/2)": [54, 60, 61, 70, 95, 106, 144, 149, 162, 221, 228, 296, 303, 317, 364, 488, 541, 570], "q = (0, 0, 1/2)": [55, 63, 71, 82, 89, 110, 144, 150, 169, 207, 225, 293, 303, 324, 367, 497, 550, 563]}, "dispersion_cm-1": {"(ζ, 0, 0)": {"ζ = 0": [0, 0, 0, 67, 90, 113, 139, 154, 172, 212, 229, 284, 318, 321, 366, 484, 528, 558], "ζ = 1/8*": [18, 22, 33, 68, 90, 112, 138, 153, 172, 212, 227, 285, 317, 321, 367, 484, 529, 559], "ζ = 1/4*": [33, 40, 59, 68, 91, 109, 135, 150, 172, 212, 225, 288, 314, 320, 368, 484, 532, 562], "ζ = 3/8*": [40, 50, 68, 73, 92, 109, 132, 146, 173, 211, 223, 291, 311, 319, 369, 485, 535, 565], "ζ = 1/2": [42, 53, 69, 76, 92, 111, 132, 145, 173, 211, 223, 293, 309, 319, 369, 485, 536, 566]}, "(0, ζ, 0)": {"ζ = 0": [0, 0, 0, 68, 87, 113, 141, 153, 177, 214, 228, 289, 309, 323, 362, 491, 528, 552], "ζ = 1/8*": [17, 22, 31, 68, 87, 112, 141, 153, 172, 218, 226, 288, 308, 323, 363, 492, 529, 553], "ζ = 1/4*": [30, 40, 56, 67, 88, 110, 140, 153, 164, 222, 226, 285, 307, 324, 364, 494, 531, 555], "ζ = 3/8*": [36, 52, 63, 72, 87, 109, 140, 154, 158, 219, 231, 282, 305, 324, 364, 496, 532, 557], "ζ = 1/2": [38, 57, 62, 74, 88, 109, 141, 154, 156, 218, 233, 281, 304, 325, 365, 497, 533, 558]}, "(0, 0, ζ)": {"ζ = 0": [0, 0, 0, 67, 87, 120, 146, 154, 172, 213, 228, 286, 310, 325, 362, 489, 541, 545], "ζ = 1/8*": [23, 24, 31, 68, 87, 118, 146, 153, 171, 214, 225, 287, 310, 324, 363, 490, 542, 547], "ζ = 1/4*": [42, 44, 58, 69, 88, 114, 145, 151, 170, 216, 222, 289, 308, 324, 365, 493, 545, 554], "ζ = 3/8*": [52, 58, 69, 78, 88, 110, 144, 150, 169, 210, 224, 291, 305, 324, 367, 495, 548, 560], "ζ = 1/2": [55, 63, 71, 82, 89, 110, 144, 150, 169, 207, 225, 293, 303, 324, 367, 497, 550, 563]}}, "density_of_states": {"bin_width_cm-1": 40, "percent_of_modes": [2, 20, 11, 11, 5, 11, 0, 13, 4, 6, 0, 1, 5, 7, 4]}, "mean_frequency_cm-1": 234, "mean_frequency_by_element_cm-1": {"In": 119, "P": 399, "Se": 142, "S": 247}, "debye_temperature_of_the_mean_frequency_K": 448, "widest_gap_cm-1": 106, "branch_groups": [{"branches": 5, "range_cm-1": [0, 95], "kinetic_energy_percent": {"In": 35, "S": 34, "Se": 26}}, {"branches": 1, "range_cm-1": [102, 120], "kinetic_energy_percent": {"S": 42, "Se": 27, "In": 25}}, {"branches": 3, "range_cm-1": [129, 178], "kinetic_energy_percent": {"S": 59, "In": 15, "Se": 15, "P": 11}}, {"branches": 2, "range_cm-1": [207, 236], "kinetic_energy_percent": {"S": 41, "Se": 35, "P": 13, "In": 11}}, {"branches": 3, "range_cm-1": [281, 333], "kinetic_energy_percent": {"S": 83, "In": 10}}, {"branches": 1, "range_cm-1": [361, 369], "kinetic_energy_percent": {"S": 71, "P": 17}}, {"branches": 1, "range_cm-1": [475, 500], "kinetic_energy_percent": {"P": 59, "S": 37}}, {"branches": 2, "range_cm-1": [528, 570], "kinetic_energy_percent": {"P": 62, "S": 37}}], "zero_point_energy_meV_per_atom": 43.4, "vibrational_free_energy_meV_per_atom": {"50 K": 43, "100 K": 39, "200 K": 21, "298 K": -7, "600 K": -131, "1000 K": -353}, "vibrational_entropy_J_per_K_mol_atoms": {"50 K": 4.4, "100 K": 11.4, "200 K": 22.6, "298 K": 30.8, "600 K": 46.9, "1000 K": 59.4}, "isochoric_heat_capacity_J_per_K_mol_atoms": {"50 K": 7.1, "100 K": 13.0, "200 K": 19.2, "298 K": 21.7, "600 K": 24.0, "1000 K": 24.6}, "isochoric_specific_heat_at_298_K_J_per_g_K": 0.407, "mean_on_site_force_constant_N_per_m": {"In": 147, "P": 350, "Se": 137, "S": 154}, "rms_displacement_along_one_axis_at_298_K_Å": {"In": 0.117, "P": 0.103, "Se": 0.124, "S": 0.125}, "rms_displacement_along_one_axis_at_0_K_Å": {"In": 0.043, "P": 0.048, "Se": 0.048, "S": 0.058}, "rms_displacement_by_axis_at_298_K_Å": {"In": {"a": 0.113, "b": 0.114, "c": 0.121}, "P": {"a": 0.102, "b": 0.105, "c": 0.102}, "Se": {"a": 0.105, "b": 0.13, "c": 0.149}, "S": {"a": 0.121, "b": 0.118, "c": 0.12}}}, "structure": {"cell": {"a": 5.692, "b": 5.763, "c": 6.046, "alpha": 117.24, "beta": 117.59, "gamma": 90.48}, "sites": [["In", "1a", 0, 0, 0], ["P", "1a", 0.2583, 0.7604, 0.5043], ["Se", "1a", 0.8713, 0.4353, 0.2512], ["S", "1a", 0.1811, 0.1072, 0.7406], ["S", "1a", 0.3733, 0.835, 0.2628], ["S", "1a", 0.5641, 0.6363, 0.7363]], "relaxed_in": "r²SCAN+rVV10", "starting_structure": "a calculated one from the Open Quantum Materials Database"}, "ground_state": {"method": "r²SCAN+rVV10", "program": "dft", "energy_above_hull_meV_per_atom": 26, "magnetic_order": "none"}, "notes_on_the_results": {"notes": ["For the interpolation, each force constant, apart from the dipoles' part, which is summed by Ewald's method, is shared among its pair's periodic images, with weights that fall as the seventh power of their distance, and the shares are then adjusted to meet Born and Huang's conditions of rotational invariance and zero stress. That leaves the modes at the superlattice's own wavevectors as they were calculated.", "Calculated apart, the lowest mode is 14 cm⁻¹ at q = (1/8, 0, −1/8), where the interpolation gives 18.", "The zone's boundary is listed only where a wave doubles the cell. The softest mode there has 44% of its kinetic energy on In, 27% on Se and 21% on S.", "The dispersion's lines are in the reciprocal axes of the conventional cell, and run from Γ up to the wave that doubles the primitive cell. A point with * is interpolated, which is least sure for the lowest branches, and can make a real mode imaginary, or an imaginary one real. At ζ = 0 the longitudinal modes have their shift for that direction."]}, "run_times": {"this_property": ["r²SCAN+rVV10 single point, 38 runs (6 atoms): from 15 s (192 k-points) to 26 s (240 k-points) on 4 vCPUs (AMD EPYC), summing to 12 min.", "r²SCAN+rVV10 single point, 144 runs: from 9 s (12 atoms, 96 k-points) to 48 s (48 atoms, 30 k-points) on 16 vCPUs, summing to 38 min.", "r²SCAN DFPT permittivity and Born charges with their ground state (6 atoms, 5×5×5 k-mesh, further k-points of its own for the field's response): 13 s on 16 vCPUs (AMD EPYC).", "phonopy, phonon spectrum and thermal properties from given force constants (6 atoms): 3 s on 4 vCPUs (AMD EPYC).", "phonopy, phonon spectrum and thermal properties from given force constants (6 atoms): 13 s on 1 vCPU (Intel Xeon).", "phonopy, phonon density of states from given force constants (6 atoms): 5 s on 1 vCPU (Intel Xeon).", "phonopy, phonon dispersion from given force constants (6 atoms): 1 s on 1 vCPU (Intel Xeon).", "Together these used 11 vCPU-hours."]}}